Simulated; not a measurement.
{"formula": "Ag2AuF6", "space_group": "P2_1/c", "property": "band gap", "method": {"name": "HSE06, without phonons or spin–orbit coupling", "program": "dft", "known_error": "We have no test on such magnets, and in our tests on 44 magnetic insulators of 3d metals HSE06 missed the measured gap by 0.7 eV on average."}, "notes": ["HSE06 with spin–orbit coupling isn't set up here for magnets.", "Spin–orbit coupling, which is left out, may change this gap.", "The remaining notes are on the crystal's structure and ground state.", "Without a U, r²SCAN can turn an insulating oxide or halide with moments into a metal.", "r²SCAN can give a metal moments that are too large, or that the real one lacks, and can choose the wrong order."], "caution": "The crystal's structure or ground state is in some doubt; see the notes after the results.", "structure": {"cell": {"a": 6.585, "b": 6.96, "c": 6.498, "beta": 114.92}, "sites": [["Ag", "4e", 0.3605, 0.0683, 0.6674], ["Au", "2a", 0, 0, 0], ["F", "4e", 0.0001, 0.2212, 0.4792], ["F", "4e", 0.2704, 0.5222, 0.4498], ["F", "4e", 0.42, 0.1545, 0.3769]], "relaxed_in": "r²SCAN", "starting_structure": "a calculated one from the Alexandria database"}, "values": {"band_gap_eV": 0.27, "gap_type": "direct", "valence_top_at": "Γ", "conduction_bottom_at": "Γ", "least_direct_gap_eV": 0.27, "band_gap_with_spin_orbit_eV": null, "sizes_of_the_largest_moments_within_atomic_spheres_μB": {"Ag": 0.32, "F": 0.15}}, "ground_state": {"method": "r²SCAN", "program": "dft", "energy_above_hull_meV_per_atom": 62, "band_gap_eV": 0.0, "band_gap_with_spin_orbit_eV": 0.0, "magnetic_order": "ferromagnetic", "kind_of_order_is_decided_in_this_method": false}, "notes_on_the_results": {"notes": ["Both edges belong to the minority spin.", "The remaining notes are on the crystal's structure and ground state.", "The magnetic order is undecided, since the lowest states are too close to rank with confidence."]}, "run_times": {"this_property": ["HSE06 single point with band energies, 2 runs (18 atoms, 72 k-points, spin-polarised): 98 s (bands at 5 k-points) and 2.8 min (bands at 12 k-points) on 16 vCPUs (AMD EPYC).", "HSE06 single point with band energies (18 atoms, 72 k-points, bands at 12 k-points, spin-polarised): 87 s on 32 vCPUs (Intel Xeon).", "PBEsol+U single point, 2 runs (18 atoms, 12 k-points, spin-polarised): 8 to 9 s each on 4 vCPUs (AMD EPYC).", "PBEsol+U search for the lowest filling of the orbitals (18 atoms, 12 k-points, spin-polarised, light settings): 2.1 min on 4 vCPUs (AMD EPYC).", "Together these used 2.1 vCPU-hours."]}}